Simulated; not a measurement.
{"formula": "CaCo2Si3", "space_group": "Cmcm", "property": "relaxed structure and formation energy", "method": {"name": "r²SCAN", "program": "dft", "known_error": "On alloys and other crystals with few anions or none in our tests, it missed measured formation enthalpies by 0.05 eV per atom and volumes by 1.5% on average. Its competing phases and elements may have used any of our builds. Put on one zero, their energies agreed within 0.13 meV per atom in nine of ten, but about one magnetic run in fifty ended in another state."}, "notes": ["A learned potential took the relaxation's first steps, and DFT finished it. No distortion of lower symmetry was looked for, except any that an order of spins or orbitals brings, so the crystal may be unstable against one.", "The hull is built from a list of measured and predicted phases of these elements, in the same method. Most of those were relaxed by a learned potential and then loosely by DFT, which in a few left the potential's cell as it was.", "In our tests the cohesive energies of 22 transition metals missed by 0.4 eV per atom on average, and a compound carries its elements' errors in proportion.", "The states at the Fermi level are averaged over about 0.1 eV.", "A label such as Si1 counts that element's sites, in the structure's order.", "The formation energy is relative to fcc Ca, ferromagnetic fcc Co (lower in r²SCAN than its usual form) and diamond Si.", "Our list of phases has no other structure of this formula, so none was compared.", "r²SCAN puts the magnetic metals Cr, Fe and Co too low in energy beside many of their compounds, so one that has been made can seem unstable, most of all where that element is among its competing phases. In our tests, the formation energies of CoSb, Co₂P, Zr₂Co, HfCo₂, FeGe, FeSi and Cr₃Si lay about 0.1 to 0.2 eV per atom above measured ones, but those of Pt's alloys with Cr or Fe (CrPt₃, FePt, FePt₃ and Fe₃Pt) lay about as far below."], "structure": {"cell": {"a": 9.526, "b": 7.202, "c": 4.972}, "sites": [["Ca", "4c", 0, 0.1562, 0.25], ["Co", "8e", 0.3045, 0, 0], ["Si", "4c", 0, 0.5716, 0.25], ["Si", "8g", 0.1956, 0.7811, 0.25]], "relaxed_in": "r²SCAN", "before_relaxation": {"source": "a calculated one from the Alexandria database", "space_group": "Cmcm", "cell": {"a": 9.544, "b": 7.276, "c": 5.027}, "sites": [["Ca", "4c", 0, 0.1565, 0.25], ["Co", "8e", 0.3033, 0, 0], ["Si", "4c", 0, 0.5697, 0.25], ["Si", "8g", 0.1941, 0.7817, 0.25]]}}, "values": {"formation_energy_eV_per_atom": -0.513, "energy_above_hull_meV_per_atom": 9, "cohesive_energy_eV_per_atom": 4.77, "band_gap_eV": 0.0, "states_at_fermi_level_per_eV_per_atom": 0.31, "unenhanced_sommerfeld_coefficient_mJ_per_K2_per_mol_of_atoms": 0.74, "density_g_per_cm3": 4.72, "volume_Å3_per_atom": 14.21, "magnetic_order": "none", "dimensions_of_bonding": 3, "is_polar": false, "nearest_neighbours_Å": {"Co–Si": 2.26, "Ca–Si": 2.99}, "neighbours": {"Ca": "11 Si at 2.99 to 3.28 Å, 8 Co (4 at 3.34 and 4 at 3.35 Å) and 2 Ca at 3.35 Å", "Co": "6 Si (2 at 2.26, 2 at 2.30 and 2 at 2.38 Å), 2 Co at 2.49 Å and 4 Ca (2 at 3.34 and 2 at 3.35 Å)", "Si1": "4 Co at 2.30 Å, 4 Si (2 at 2.40 and 2 at 2.69 Å) and 3 Ca (1 at 2.99 and 2 at 3.17 Å)", "Si2": "4 Co (2 at 2.26 and 2 at 2.38 Å), 1 Si at 2.40 Å and 4 Ca (1 at 3.04, 2 at 3.14 and 1 at 3.28 Å) [2 more Si at 2.73 Å]"}, "lowest_mixture_of_other_formulas": [{"formula": "CoSi", "space_group": "P2_13", "share_of_atoms": 0.667, "formation_energy_eV_per_atom": -0.479, "structure_is_from": "the Materials Project"}, {"formula": "CaSi", "space_group": "Cmcm", "share_of_atoms": 0.333, "formation_energy_eV_per_atom": -0.609, "structure_is_from": "the Materials Project"}], "energy_above_that_mixture_meV_per_atom": 9}, "notes_on_the_results": {"notes": ["The relaxed crystal is itself among the listed phases, one from Alexandria.", "No lower state came from starting with parallel or opposed spins."]}, "run_times": {"relaxation_and_ground_state": ["The learned potential PET-OMat, first guess at the structure, which DFT may not use (12 atoms): 7 s on 4 vCPUs (AMD EPYC).", "r²SCAN single point, 6 runs: from 3 s (12 atoms, 192 k-points, light settings) to 23 s (24 atoms, 96 k-points, spin-polarised, light settings) on 16 vCPUs, summing to 61 s.", "r²SCAN single point, 6 runs (12 atoms, 192 k-points, light settings): from 10 s to 44 s (spin-polarised) on 4 vCPUs, summing to 1.9 min.", "r²SCAN relaxation (12 atoms, 240 k-points, 5 steps): 12 s on 16 vCPUs (AMD EPYC).", "r²SCAN single point with band energies (12 atoms, 240 k-points, bands at 222 k-points): 17 s on 16 vCPUs (Intel Xeon).", "Together these used 32 vCPU-minutes."]}}